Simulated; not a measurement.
{"formula": "Ba6RhAu", "space_group": "C2/m", "property": "electric field gradients and quadrupole couplings", "method": {"name": "r²SCAN+rVV10", "program": "dft", "known_error": "These runs use's own PAW data, which differ from the ground state's."}, "notes": ["The gradients are for atoms at rest. Vzz is the tensor's principal value of largest size. A coupling is the size of eQVzz/h, for the isotope's tabulated quadrupole moment Q (Stone, IAEA, INDC(NDS)-0833, 2021). A site's number counts its element's sites in the structure's order.", "Spin–orbit coupling is left out, which can move the gradients at and beside Au. In our tests it moved some heavy elements' by next to nothing, and Bi's in Bi₂Se₃ by over half."], "caution": "Some of these results are doubtful; see the notes after them.", "structure": {"cell": {"a": 7.833, "b": 13.593, "c": 7.807, "beta": 107.62}, "sites": [["Ba", "4i", 0.2477, 0, 0.7659], ["Ba", "8j", 0.2305, 0.1569, 0.2427], ["Rh", "2a", 0, 0, 0], ["Au", "2d", 0, 0.5, 0.5]], "relaxed_in": "r²SCAN+rVV10", "starting_structure": "a calculated one from the Open Quantum Materials Database"}, "values": {"sites": {"Ba1": {"Vzz_1e21_V_per_m2": -7.79, "asymmetry": 0.03, "isotope": "137Ba", "quadrupole_coupling_size_MHz": 44.5, "highest_NQR_line_MHz": 22.2}, "Ba2": {"Vzz_1e21_V_per_m2": 3.81, "asymmetry": 0.94, "isotope": "137Ba", "quadrupole_coupling_size_MHz": 21.8, "highest_NQR_line_MHz": 12.4}, "Rh": {"Vzz_1e21_V_per_m2": -0.64, "asymmetry": 0.77}, "Au": {"Vzz_1e21_V_per_m2": 5.33, "asymmetry": 0.21, "Vzz_axis": "at 41° to its shortest bond (to Ba)", "isotope": "197Au", "quadrupole_coupling_size_MHz": 70.5, "highest_NQR_line_MHz": 35.5}}}, "ground_state": {"method": "r²SCAN+rVV10", "program": "dft", "energy_above_hull_meV_per_atom": 4, "magnetic_order": null}, "notes_on_the_results": {"notes": ["By Löwdin's projections in the DFT code, Au's d orbitals hold 9.68 electrons, and dxy + dx²−y² − (dxz + dyz)/2 − dz² is +0.01, with z along the axis of Vzz. These counts move charge from anions to cations, so they compare only between sites with like neighbours, and to about 0.03 electron. A positive imbalance makes Vzz more positive, but uneven p orbitals, which aren't counted, often outweigh it.", "The gradient at Au is less sure than the known error says. Those of linear gold(I) were 11 to 38% too small, and those of square-planar gold(III) up to 1.9 mm/s off, most of all where the measured one is near zero.", "At Ba1, Ba2 and Rh, a coarser mesh of k-points may change the gradient by up to a quarter, or by 0.04 × 10²¹ V/m² where it is small.", "Where the asymmetry is near 1, Vzz's sign and axis say little."]}, "run_times": {"this_property": ["r²SCAN+rVV10 single point with electric field gradients (8 atoms, 972 k-points): 59 s on 16 vCPUs (Intel Xeon).", "r²SCAN+rVV10 single point with electric field gradients on a coarser k-mesh as a check (8 atoms, 8×8×8 k-mesh): 2.3 min on 4 vCPUs (Intel Xeon).", "r²SCAN+rVV10 single point (8 atoms, 294 k-points): 15 s on 16 vCPUs (AMD EPYC).", "Together these used 29 vCPU-minutes."]}}